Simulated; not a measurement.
{"formula": "ZrMnFe", "space_group": "Imma", "property": "plasma frequency and Fermi velocity", "method": {"name": "r²SCAN", "program": "The DFT code and BoltzTraP2 26.3.1", "known_error": "In our tests on 28 metals, its plasma frequencies missed the measured ones by 13% in the median and were mostly too high, most of all in the magnets Fe and FeSn, at 1.7 and 2.6 times the measured."}, "notes": ["BoltzTraP2 interpolated the bands from 343 irreducible k-points. The sums over the Fermi surface are at 300 K, without spin–orbit coupling. The plasma frequency is Drude's, unscreened. All electrons are taken to have one mean free path λ, which isn't calculated. Correlations that make electrons heavier are left out.", "These are the figures of the magnetic order that is given, and can change much with that order.", "The remaining notes are on the crystal's structure and ground state.", "r²SCAN puts the magnetic metals Cr, Fe and Co too low in energy beside many of their compounds, so one that has been made can seem unstable, most of all where that element is among its competing phases.", "r²SCAN can give a metal moments that are too large, or that the real one lacks, and can choose the wrong order."], "caution": "The crystal's structure or ground state is in some doubt; see the notes after the results.", "structure": {"cell": {"a": 4.976, "b": 5.187, "c": 7.127}, "sites": [["Zr", "4e", 0, 0.25, 0.6235], ["Mn", "4a", 0, 0, 0], ["Fe", "4c", 0.25, 0.25, 0.25]], "relaxed_in": "r²SCAN", "starting_structure": "a calculated one from the Alexandria database"}, "values": {"plasma_frequency_eV": 3.27, "rms_fermi_velocity_1e5_m_per_s": 2.85, "resistivity_times_mean_free_path_1e-16_ohm_m2": 14.8, "lowest_plasma_frequency_eV": 3.13, "highest_plasma_frequency_eV": 3.34, "resistivity_times_mean_free_path_along_best_axis_1e-16_ohm_m2": 14.0, "resistivity_times_mean_free_path_along_worst_axis_1e-16_ohm_m2": 16.6, "spin_polarisation_of_current_percent": 42}, "ground_state": {"method": "r²SCAN", "program": "dft", "energy_above_hull_meV_per_atom": 53, "magnetic_order": "ferrimagnetic"}, "notes_on_the_results": {"notes": ["The plasma frequency is 3.34 eV along a, 3.34 along b and 3.13 along c, with a root mean square of 3.27.", "The resistivity times λ is 14.0 × 10⁻¹⁶ Ω m² along a, 14.1 along b and 16.6 along c, with a harmonic mean of 14.8.", "The mean plasma frequency is 2.76 eV for the majority spin and 1.75 eV for the minority spin, which add in squares. In these sums the two spins have 0.30 and 0.47 states per eV and atom, with root-mean-square velocities of 3.83 and 1.96 × 10⁵ m/s. With one relaxation time, the current's spin polarisation is 42%, in favour of the majority spin.", "The remaining notes are on the crystal's structure and ground state.", "Another structure of this formula, one from the Materials Project in space group Amm2, lies 11 meV per atom below the crystal."]}, "run_times": {"this_property": ["r²SCAN single point with band energies, 3 runs (6 atoms, 10×10×10 k-mesh, spin-polarised): from 16 s (bands at 343 k-points) to 28 s (bands at 320 k-points) on 16 vCPUs (Intel Xeon), summing to 63 s.", "BoltzTraP2, band interpolation and Boltzmann transport, 2 runs (6 atoms): 10 s (15 bands, 171 irreducible k-points) and 10 s (14 bands, 343 irreducible k-points) on 4 vCPUs (AMD EPYC).", "Together these used 18 vCPU-minutes."]}}